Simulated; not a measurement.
{"formula": "HgZn2S3", "space_group": "Fdd2", "property": "point defect", "of": {"defect": "V on Zn's site", "site": ["Zn", "8a", 0, 0, 0.9994]}, "method": {"name": "HSE06 supercell at one k-point, with the atoms held where r²SCAN left them after a search in PBEsol, and corrected for its size", "program": "VASP 6.6.1, with our DFT code for the band gap and the permittivities, and pydefect 0.10.1 for the correction", "known_error": "Twelve levels of V to Ni in five semiconductors, none an oxide or halide, lay 0.2 eV too near the valence band on average and up to 0.75."}, "notes": ["Only the nearest neighbours are listed, so longer bonds may be left out.", "The remaining notes are on the crystal's structure and ground state.", "The gap in r²SCAN is typically 20 to 30% too narrow, by our tests."], "caution": "Some of these results are doubtful; see the notes after them.", "values": {"host_band_gap_eV": 2.11, "stable_charges": [1, 0], "transition_levels": [{"charges": "+1/0", "above_valence_band_eV": 1.7, "below_conduction_band_eV": 0.4}]}, "structure": {"cell": {"a": 7.88, "b": 23.652, "c": 11.056}, "sites": [["Hg", "16b", 0.0033, 0.1707, 0], ["Zn", "8a", 0, 0, 0.4993], ["Zn", "8a", 0, 0, 0.9994], ["Zn", "16b", 0.0003, 0.165, 0.4996], ["S", "16b", 0.0012, 0.2584, 0.1338], ["S", "16b", 0.0161, 0.4207, 0.6224], ["S", "16b", 0.0174, 0.0824, 0.617]], "relaxed_in": "r²SCAN", "starting_structure": "a calculated one from the Alexandria database"}, "ground_state": {"method": "r²SCAN", "program": "our DFT code", "energy_above_hull_meV_per_atom": 21, "magnetic_order": "none"}, "notes_on_the_results": {"notes": ["Charges from +3 to −1 were calculated, in a supercell of 72 atoms whose images lie 11.1 Å apart. There, at one mean-value k-point, away from Γ, VASP relaxed 29 defect structures with PBEsol, and then, with r²SCAN, the best at each charge that the defect held. A relaxation stops, often at its first step in the second functional, once it is predicted to gain under 4 meV more in the first or 8 meV in the second, and that gain is counted. One that runs out of steps may have up to 50 meV left. The size correction (after Kumagai and Oba) uses a static permittivity of 11.5 to 12.2 by axis. Of three sites it is on the one that is lowest at a charge of +3, by 0.24 and 0.45 eV in PBEsol. Its other charges were started only there, and on another site its levels may differ.", "VASP then ran HSE06 on four of the defect's structures and on the perfect cell, with the atoms held. Those are the states that were stable in r²SCAN or might become so, with any other spin that lay lowest in PBEsol but that neither of the two could hold, and the hybrid hasn't tested any other charge. The valence-band top is the perfect cell's highest level, moved by r²SCAN's step from its k-point to the true top, and the gap of 2.1 eV is HSE06's by our DFT code. These values leave out spin–orbit coupling, which hardly changes the ground state's gap.", "As the Fermi level rises through the gap, the defect's charge goes from +1 to 0. (+1/0) lies 1.70 eV above the valence-band top and 0.40 eV below the conduction-band bottom. No negative state was found to be stable in the gap.", "Counting from the valence-band top, the study from r²SCAN's energies, in the same gap, has (+3/+2) at 0.18 eV; (+2/+1) at 0.33 eV; (+1/0) at 1.85 eV.", "At a charge of +1, with two unpaired electrons and 91% of the atoms' spin on one V, it has 4 S at 2.30 to 2.35 Å, where Zn had 4 S at 2.32 to 2.35 Å. At a charge of 0, with three unpaired electrons and 92% of the atoms' spin on one V, it has 4 S at 2.37 to 2.40 Å, where Zn had 4 S at 2.32 to 2.35 Å.", "At a charge of 0 at least one starting structure didn't settle, or rearranged the whole cell, and is left out. Where V has a partly filled d or f shell, its levels are less sure, since its structures and spins come from semilocal functionals, and a hybrid too can misplace such a shell."]}, "run_times": {"this_property": ["Our DFT code, r²SCAN single point (24 atoms, 25 k-points): 24 s on 4 vCPUs (AMD EPYC).", "Our DFT code, HSE06 single point (24 atoms, 32 k-points): 2.3 min on 32 vCPUs (AMD EPYC).", "Our DFT code, r²SCAN single point with band energies (24 atoms, 48 k-points, bands at 4 k-points): 37 s on 4 vCPUs (AMD EPYC).", "Our DFT code, r²SCAN DFPT Γ-point phonons, permittivity and Born charges with their ground state (24 atoms, 48 k-points, further k-points of its own for the field's response): 6.1 min on 16 vCPUs (AMD EPYC).", "pydefect, finite-size charge corrections, 31 runs: 2 to 4 s each on 4 vCPUs, summing to 73 s.", "Its runs, timed or not, include those on the perfect crystal, and the semilocal search for the defect's structures."]}}